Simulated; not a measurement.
{"formula": "CdO", "space_group": "P6_3mc", "property": "spontaneous polarisation and its reversal", "method": {"name": "r²SCAN, by the Berry phase along a path from a relaxed non-polar structure, at 0 K", "program": "The DFT code, with our own scripts for that structure, the path, the branch and the barrier", "known_error": "In our tests on 22 ferroelectric phases, the polarisation at 0 K was typically 28% from the one measured at finite temperature and usually too high, by half or more in all five with barriers under 5 meV per atom. At worst it was 6.6 times the measured one in SrBi₂Ta₂O₉ and 3.5 times in Sn₂P₂S₆, or 1.9 and 2.3 times other published values, which we took up only after seeing those misses. No measurement tests the barrier or the field."}, "notes": ["The polarisation is the change from the reference, a non-polar structure halfway to the reversed crystal, on the one branch that the Berry phase follows over 6 points of a path from there to the crystal, which are interpolated and not relaxed. It is the charge that this route carries, and one that moves other atoms, or turns whole molecules, can give another size or the opposite sign.", "The reference was relaxed with its symmetry held, and is given with its own axes, origin and order of sites.", "The shifts of the crystal's sites run from the reference to the crystal, and are measured from the mean of the O atoms.", "The ideal field comes from the path's steepest slope of the energy against the polarisation, with the whole crystal turning over at once. Real crystals switch at far lower fields, by moving the walls between domains, if they don't break down first.", "References were sought only in the crystal's primitive cell. An antipolar order that needs a larger cell wasn't tried, and could lie far lower, even below the crystal.", "Beside a near reference, a far one is taken for the top of the polar well only where a firm path with a low barrier leads to it.", "The remaining notes are on the crystal's structure and ground state.", "The gap of an oxide of Zn, Cd, In or tetravalent Sn in r²SCAN is often half the real one."], "caution": "Some of these results are doubtful; see the notes after them.", "structure": {"cell": {"a": 3.652, "c": 5.626}, "sites": [["Cd", "2b", "1/3", "2/3", 0], ["O", "2b", "1/3", "2/3", 0.3947]], "relaxed_in": "r²SCAN", "starting_structure": "a calculated one from the Open Quantum Materials Database"}, "values": {"spontaneous_polarisation_μC_per_cm2": 59.3, "switching_barrier_upper_bound_meV_per_atom": 34.2, "polar_well_depth_upper_bound_meV_per_atom": -29.6, "ideal_switching_field_upper_bound_MV_per_cm": 11.6, "its_components_along_the_axes_μC_per_cm2": {"c": 59.3}, "quanta_between_branches_μC_per_cm2": {"c": 139}, "shifts_along_the_polarisation_Å": {"Cd": 0.59, "O": 0.0}, "reference_band_gap_eV": 0.17, "reference_energy_above_the_crystal_meV_per_atom": -29.6, "reference_structure": {"space_group": "P6_3/mmc", "cell": {"a": 3.866, "c": 4.734}, "sites": [["Cd", "2c", "1/3", "2/3", 0.25], ["O", "2d", "1/3", "2/3", 0.75]]}}, "ground_state": {"method": "r²SCAN", "program": "dft", "energy_above_hull_meV_per_atom": 78, "magnetic_order": "none"}, "notes_on_the_results": {"notes": ["Barrier to reversal: at most 34.2 meV per atom, which is the rise out of the reference, since that lies lower. The crystal needs only 4.7 meV per atom, or less, to fall into it, over a hump at 29% of the way. The points between the two are interpolated and not relaxed, and another route could be easier.", "The path has a gap at every point that was calculated.", "The search went on to far references, which take a large shear, or a shift of over 1.2 Å for some atom or 0.56 Å as a root mean square. Their paths' values are printed only for comparison, since a real crystal may well not switch by so long a route.", "A far one, in space group Fm-3m, lies 78.0 meV per atom below the crystal. It gives no firm polarisation, since it has no gap, or one under 0.15 eV, in r²SCAN (whose gaps are usually too narrow). Followed across the little gap that is left, its path gives a polarisation of 59.3 μC/cm² along +c and a barrier of at most 58.2 meV per atom from the crystal's side and 136 from that lower structure's, which are too unsure to be given as values.", "The reference lies below the crystal, so the crystal is at best metastable.", "The remaining notes are on the crystal's structure and ground state.", "The crystal's relaxation began in space group Cmc2_1 with 4 atoms in the primitive cell, and ended within 0.03 Å of the higher symmetry of space group P6_3mc.", "Started from a learned potential's guess instead, DFT relaxes the crystal into another form, with space group P6_3/mmc and 15.32 Å³ per atom, which is 30 meV per atom lower.", "The crystal lies 78 meV per atom above another structure of this formula, a measured one (COD 9006671) in space group Fm-3m."]}, "run_times": {"this_property": ["r²SCAN relaxation, 4 runs (4 atoms): from 7 s (384 k-points, 2 steps) to 15 s (288 k-points, 10 steps) on 4 vCPUs (AMD EPYC), summing to 40 s.", "r²SCAN single point, 3 runs: from 6 s (4 atoms, 720 k-points) to 7 s (4 atoms, 800 k-points) on 4 vCPUs (AMD EPYC), summing to 19 s.", "r²SCAN single point with band energies, 4 runs: from 4 s (2 atoms, 800 k-points, bands at 8 k-points) to 8 s (4 atoms, 448 k-points, bands at 163 k-points) on 4 vCPUs (AMD EPYC), summing to 25 s.", "r²SCAN single point with Berry-phase polarisation, 15 runs (4 atoms, 1,690 k-points): 10 to 23 s each on 4 vCPUs (AMD EPYC), summing to 3.9 min.", "Together these used 21 vCPU-minutes."]}}